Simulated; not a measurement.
{"formula": "CaGeO3", "space_group": "R-3", "property": "band gap", "method": {"name": "HSE06, without phonons or spin–orbit coupling, but for the values that name the coupling", "program": "dft", "known_error": "In our tests on crystals other than halides to which it gave 4 to 6 eV, HSE06 missed 14 measured band gaps by 0.4 eV on average, nearly always too narrow, and 28 edges of absorption by as much, either way."}, "notes": ["HSE06's band edges were sought on its k-mesh, at points where the ground state's bands lie at or near their edges, and where its own levels pointed to a narrower gap. So a place that symmetry doesn't fix is usually taken from those bands, and is only rough.", "Coordinates of k are in the reciprocal axes of the conventional cell."], "values": {"band_gap_eV": 5.78, "gap_type": "indirect", "valence_top_at": "near k = (0.29, −0.25, 0.67)", "conduction_bottom_at": "Γ", "least_direct_gap_eV": 6.15, "least_direct_gap_at": "near k = (0.03, 0.01, 0.05)", "band_gap_with_spin_orbit_eV": 5.78}, "structure": {"cell": {"a": 5.146, "c": 15.143}, "sites": [["Ca", "6c", 0, 0, 0.1352], ["Ge", "6c", 0, 0, 0.3408], ["O", "18f", 0.0098, 0.398, 0.9287]], "relaxed_in": "r²SCAN", "starting_structure": "a calculated one from the Open Quantum Materials Database"}, "ground_state": {"method": "r²SCAN", "program": "dft", "energy_above_hull_meV_per_atom": 83, "band_gap_eV": 4.7, "magnetic_order": "none"}, "notes_on_the_results": {"notes": ["Spin–orbit coupling doesn't change the gap in r²SCAN on this structure, and so is taken not to change HSE06's.", "The remaining notes are on the crystal's structure and ground state.", "The crystal lies 83 meV per atom above another structure of this formula, one from the Materials Project in space group I4_1/a."]}, "run_times": {"this_property": ["HSE06 single point with band energies (10 atoms, 4×4×4 k-mesh, bands at 3 k-points): 13 s on 16 vCPUs (AMD EPYC).", "r²SCAN+SOC single point with band energies (10 atoms, 98 k-points, with a search for the band edges over many further k-points): 9 s on 16 vCPUs (AMD EPYC).", "Together these used 5.9 vCPU-minutes.", "Of these, the runs added for a study of the band edges with spin–orbit coupling (methods run: r²SCAN+SOC) used 2.4 vCPU-minutes.", "A calculation may also rest on runs that weren't added for it."]}}